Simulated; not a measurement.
{"step": "cyclo[C(CHCH3)CHCHCHCH]* → cyclo[C(CHCH2)CHCHCHCH]* + H*", "face": "δ-Ni₂Si(100)", "about": "Part of a network of reactions for the thermal atomic layer deposition of Ni2Si on itself. The slab was cut from the crystal at rev-vdW-DF2's lattice (a = 5.016, b = 3.715, c = 7.040 Å), and is 6.9 Å thick, with its lowest 44% of atoms held and Ni outermost. In rev-vdW-DF2 it had the lowest surface energy, by only 1 to 3%, of 57 endings of 9 low-index faces that aren't polar, each in its smallest cell, at chemical potentials midway between those of the film's equilibria with its two neighbouring solids. In rev-vdW-DF2's tests of this slab with Cl, CO and an adatom, a finer k-mesh than the energies' moved an energy of adsorption by up to 0.007 eV (0.5%), a wider cell (where the site was the same) by 0.009 eV (0.7%), and more held layers by 0.07 eV (5.0%), where the percentages are of those energies' mean size. The film is taken to be this form of the crystal, though it may grow in another, or be amorphous.", "method": "Plane-wave PAW DFT in our DFT code. rev-vdW-DF2 made the structures and vibrations, from starts that learned potentials proposed, and r²SCAN+rVV10, optB88-vdW and RPBE are single points on those structures. optB88-vdW is close kin to rev-vdW-DF2, so their agreement shows little, and RPBE has no dispersion, so it binds large fragments too weakly. A star marks what is adsorbed. Each fragment is alone in its cell on a clean face, where a film that grows is crowded and rough. Energies are electronic, with no zero-point energy unless they say so. The slab is Ni48Si24, with its lowest 32 atoms held, in a cell of 1.05 nm² by 22.5 Å, with a dipole correction. Its k-mesh is 2×2 shifted for structures and 3×3 for energies, which are extrapolated from a Gaussian smearing of 0.2 eV. Each energy had a search for lower electronic states. rev-vdW-DF2's also tested for a magnet, and the other methods have spin only where it found one. Wavenumbers are with the slab held still, so by the reduced mass the stretch of a bond to one of its atoms is too low, by up to about half where that atom is much the lighter. Reactants and products are each at their lowest found, and apart, from runs that aren't among those timed here. Free molecules and solids were relaxed in rev-vdW-DF2 too, in cells and meshes of their own, and each method has one cutoff for them and the slab. Atoms count as bonded within 1.22 times the sum of their covalent radii plus 0.1 Å, and hollows of different stacking aren't told apart.", "search": "The learned potential PET-MAD began 18 scans and 40 guesses with the bonds half made, and refined the lowest, which it also tried at 24 other places. Another learned potential climbed from 32 copies of the lowest tops. DFT tried 2 of the lowest paths, and a lower one may exist. Moves between sites and conformers are taken to be faster than the step. One calculator jumped between all these structures, which is the likely cause of any warning on its trajectory's energy.", "known_errors": ["Against 15 barriers of small molecules on Ru, Rh, Ir and NiAl, derived from measurements (three are those of functionals that match molecular beams, one of them RPBE), the mean absolute error was 0.41 eV (46% of the mean size) in rev-vdW-DF2, 0.50 (55%) in r²SCAN+rVV10, 0.35 (39%) in optB88-vdW and 0.16 (18%) in RPBE. On average rev-vdW-DF2 put the 7 from the gas 0.56 eV (77%) too low, the 5 splittings on the surface 0.29 eV (31%) too low and the 3 recombinations 0.28 eV (22%) too high. In rev-vdW-DF2, 29 differences between them of over 0.2 eV (0.87 on average) were 58% off, and 86% had the right sign. So rev-vdW-DF2 missed our pass mark (0.2 eV and 25%, with differences under 50% off and 85% right in sign). RPBE met it. Trends between faces are barely tested. No measured case had a halogen, a precursor or a large ligand, or was on Mo or a silicide.", "A random 162 steps were searched again on PET-MAD alone, about three times as hard and from another seed. In rev-vdW-DF2 its top was over 0.1 eV lower (about 14% of a typical barrier) in 24, and that much higher in 11. Only 10 of the lower ones were converged saddles that lead to the products, and those were at most 0.5 eV lower.", "As a test of the program alone, VASP made r²SCAN+rVV10 single points on the same structures for 1099 steps of smaller fragments without spin. Its barriers differed from our DFT code's by a mean 0.004 eV (0.6% of their mean size), and by at most 0.03."], "outcome": "The top is a saddle that was converged on DFT's forces, with a negative curvature along its mode. DFT relaxations from its two sides gave the structures before and after it. Those could stop at 0.05 eV/Å, so either may be a shelf and no true minimum.", "top_above_the_reactants_eV": {"rev-vdW-DF2": 0.73, "r²SCAN+rVV10": 0.69, "optB88-vdW": 0.78, "RPBE": 0.81, "range": "0.12 eV, 16% of their mean size (0.09 eV without RPBE)"}, "top_above_the_free_molecule_eV": {"rev-vdW-DF2": -1.97, "r²SCAN+rVV10": -2.3, "optB88-vdW": -1.78, "RPBE": -0.31, "range": "1.99 eV, 125% of their mean size (0.52 eV without RPBE)", "signs": "agree"}, "reaction_energy_eV": {"rev-vdW-DF2": 0.17, "r²SCAN+rVV10": 0.15, "optB88-vdW": 0.19, "RPBE": 0.21, "range": "0.06 eV, 33% of their mean size (0.04 eV without RPBE)", "signs": "agree"}, "rates": {"about": "By transition-state theory, at kT/h over the highest in free energy of the top and the two sides, with no tunnelling, diffusion or count of equivalent paths. Where two fragments meet, a constant is per site, and is to be multiplied by both coverages. The adsorbate's atoms vibrate harmonically on a rigid slab, with imaginary modes and those under 50 cm⁻¹ raised to that, which understates the entropy of what is loosely bound.", "°C": [200, 300, 400], "forward": {"rev-vdW-DF2_zero_point_change_to_the_top_eV": -0.11, "rev-vdW-DF2_prefactor_over_the_top_at_300_°C_per_s": "3.9e+12", "log10_rate_constant_per_s": {"rev-vdW-DF2": [5.9, 7.1, 8.0], "r²SCAN+rVV10": [6.4, 7.5, 8.3], "optB88-vdW": [5.4, 6.7, 7.6], "RPBE": [5.1, 6.4, 7.4], "range": [1.3, 1.1, 0.9], "range_without_RPBE": [1.0, 0.8, 0.7]}}, "backward": {"rev-vdW-DF2_zero_point_change_to_the_top_eV": -0.01, "rev-vdW-DF2_prefactor_over_the_top_at_300_°C_per_s": "4.1e+12", "log10_rate_constant_per_s": {"rev-vdW-DF2": [6.7, 7.7, 8.5], "r²SCAN+rVV10": [7.0, 8.0, 8.7], "optB88-vdW": [6.3, 7.5, 8.2], "RPBE": [6.3, 7.4, 8.2], "range": [0.7, 0.6, 0.5], "range_without_RPBE": [0.7, 0.5, 0.5]}}, "from_the_gas": {"about": "Of an ideal gas that is trapped at every collision, and then either leaves or takes this step, on 15 sites a nm².", "collisions_per_site_and_s_at_10_Pa": [8400.0, 7600.0, 7100.0], "log10_chance_per_collision": {"rev-vdW-DF2": [0.0, 0.0, 0.0], "r²SCAN+rVV10": [0.0, 0.0, 0.0], "optB88-vdW": [0.0, 0.0, 0.0], "RPBE": [-1.9, -2.6, -3.0], "range": [1.9, 2.6, 3.0], "range_without_RPBE": [0.0, 0.0, 0.0]}}}, "in_rev-vdW-DF2": {"apart": {"cyclo[C(CHCH3)CHCHCHCH]*": "C to 1 Ni (×5); C to 2 Ni", "cyclo[C(CHCH2)CHCHCHCH]*": "C to 1 Ni (×5)", "H*": "H to 2 Ni"}, "along_the_path": {"before": {"eV_against_the_top_on_the_structures_mesh": -0.33, "parting_C1–H3_Å": 1.15, "bonded": "C to 1 Ni (×6); H to 1 Ni"}, "top": {"eV_against_the_top_on_the_structures_mesh": 0.0, "parting_C1–H3_Å": 1.63, "bonded": "C to 1 Ni (×6); H to 1 Ni"}, "after": {"eV_against_the_top_on_the_structures_mesh": -0.14, "parting_C1–H3_Å": 2.28, "bonded": "C to 1 Ni (×6); H to 1 Ni and 1 Si"}}, "at_the_top": {"bonds_to_the_slab_Å": {"C1–Ni(s)": [2.07], "H3–Ni(s)": [1.53], "C5–Ni(s)": [2.18], "C8–Ni(s)": [2.11], "C10–Ni(s)": [2.1], "C12–Ni(s)": [2.12], "C14–Ni(s)": [2.25]}, "own_bonds_Å": {"C1–C5": 1.43, "C5–C7": 1.43, "C7–C8": 1.45, "C8–C10": 1.42, "C10–C12": 1.47, "C7–C14": 1.44, "C12–C14": 1.43}, "bader_charge_e": -0.43, "bader_charges_e": {"C1": -0.11, "C5": -0.08, "C7": -0.02, "C8": -0.12, "C10": -0.12, "C12": -0.12, "C14": -0.1}, "work_function_eV": {"clean": 4.95, "with_it": 4.19}, "d_band_centre_of_the_bonded_atoms_when_clean_eV": -1.43, "largest_move_of_a_slab_atom_Å": 0.47, "wavenumbers_cm-1": "804i 84 94 102 185 228 283 293 351 389 430 486 565 622 635 726 741 781 786 818 823 874 900 968 1008 1024 1038 1077 1151 1188 1234 1282 1303 1362 1383 1427 1463 1771 3012 3040 3093 3100 3109 3117 3122", "structure_Å": "C1 0.00 0.00 2.21; H2 -0.95 -0.18 2.72; H3 -0.68 -0.86 1.00; H4 0.80 -0.68 2.51; C5 0.35 1.37 1.95; H6 1.41 1.64 1.96; C7 -0.59 2.44 1.98; C8 -2.04 2.32 2.07; H9 -2.57 1.43 2.40; C10 -2.60 3.62 1.99; H11 -3.60 3.90 2.30; C12 -1.49 4.57 1.82; H13 -1.58 5.64 2.02; C14 -0.28 3.83 1.81; H15 0.73 4.24 1.88; Ni(s) 0.04 0.18 0.15; Ni(s) -2.71 2.71 0.10; Ni(s) -0.92 4.54 -0.22"}}, "notes": ["No barrier was sought between the gas and its adsorbed state."], "run_times": ["a search for a fragment's poses with the learned potential PET-MAD (87 atoms): 693 s on 16 vCPUs (Intel Xeon).", "a search for a step's saddles with the learned potential PET-MAD (87 atoms): 1,836 s on 16 vCPUs (Intel Xeon).", "rev-vdW-DF2 search for a saddle and its ends in our DFT code, with the learned potential PET-MAD choosing the steps (87 atoms): 436 s on 16 vCPUs (AMD EPYC).", "rev-vdW-DF2 relaxation of a slab in our DFT code (72 atoms): 23 s on 16 vCPUs (AMD EPYC).", "rev-vdW-DF2 single point on a slab in our DFT code, with a search for lower electronic states, 3 runs (72 to 87 atoms): 21 to 335 s each on 16 vCPUs (AMD EPYC, Intel Xeon).", "r²SCAN+rVV10 single point on a slab in our DFT code, with a search for lower electronic states, 2 runs (72 to 87 atoms): 89 to 133 s each on 16 vCPUs (AMD EPYC).", "optB88-vdW single point on a slab in our DFT code, with a search for lower electronic states, 2 runs (72 to 87 atoms): 32 to 42 s each on 16 vCPUs (AMD EPYC).", "RPBE single point on a slab in our DFT code, with a search for lower electronic states, 2 runs (72 to 87 atoms): 26 to 48 s each on 16 vCPUs (AMD EPYC, Intel Xeon).", "searches for saddles and their ends with a learned potential, and not DFT (87 atoms): 7 s on one shared H100.", "rev-vdW-DF2 force constants of an adsorbate by finite differences in our DFT code, 3 runs (87 atoms): 363 to 545 s each on 16 vCPUs (AMD EPYC, Intel Xeon)."]}